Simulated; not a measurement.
{"reaction": "Se(OSiMe3)2 → Se(OSiMe3) + OSiMe3", "what": "Loss of OSiMe3 from bis(trimethylsiloxo)selenium as a radical, in the gas", "ligands": {"OSiMe3": "trimethylsiloxo"}, "about": "Each species is calculated as one uncharged molecule in vacuum, in its lowest form found, whatever its form in a real solid, liquid or vapour. Molecules are chosen to fill series, and some have never been made.", "series": ["Loss of OSiMe3 from M(OSiMe3)2 as a radical, in the gas", "Loss of X from SeX2 as a radical, in the gas", "Loss of OSiMe3 from Se(OSiMe3)Z as a radical, in the gas"], "method": {"program": "The DFT code, in Gaussian basis sets, with all electrons and scalar relativity (X2C).", "structures": "Shapes, conformers and spins were searched with the learned potential OrbMol-v2. The lowest few of each spin were then relaxed in PBE0-D3(BJ), which also gave the harmonic vibrations. That used x2c-TZVPPall on C and H, and the energies' basis on other atoms.", "energies": "Single points on those structures, each with a search for lower electronic states, in x2c-TZVPPall (quadruple zeta from K on) with added diffuse functions, and with no counterpoise correction. Open shells are unrestricted, and so is a singlet where that lowers it. Each species has the spin that is lowest in ωB97M-V, which is the main method. ωB97M(2) is a double hybrid.", "CCSD(T)": "On restricted Hartree–Fock orbitals, in x2c-TZVPPall, plus MP2's change on going to x2c-QZVPPall with added diffuse functions. Hf to Hg instead have cc-pwCVTZ-PP and cc-pwCVQZ-PP, with core potentials. The valence is correlated, with any shells just under it, and the rest is frozen. It isn't extrapolated to a complete basis.", "thermal_terms": "An ideal gas at 1 bar, of rigid rotors with PBE0-D3(BJ)'s unscaled harmonic vibrations. The entropy of modes under about 100 cm⁻¹ is damped by Grimme's formula. Only one conformer counts, so entropies and free energies of floppy molecules are rough. All the methods share these terms, and the spin–orbit shift.", "charges_and_bond_orders": "Intrinsic charges and spin populations come from the DFT code's own form of intrinsic atomic orbitals, and bond orders are Wiberg–Mayer indices in similar orbitals.", "spin_orbit_coupling": "Only degenerate radicals' first-order lowering is counted, from their PBE0 orbitals, or for a free atom from the DFT code's built-in PBE atom."}, "check_against_measurements": "This reaction counts as unchecked, as the check had too few cases like it. On 36 measured main-group bond enthalpies (nearly all to H, halogens or alkyls, and none of them to Ga or In), ωB97M-V is off by a mean of 10 kJ/mol (3.1%), and passes the marks that were set beforehand.", "check_of_the_search": "Of 139 random reactions that were searched again, with 2.5 times the effort and other random starts, 0 of 263 species and 2 of 32 saddles came out over 4 kJ/mol lower. The largest fall in a barrier was 41 kJ/mol (13%). The reaction enthalpies moved by a mean of 0.1 kJ/mol (0.04%). That leaves out 1 whose repeat hadn't ended.", "products_less_reactants": {"enthalpy_at_298_K_kJ_per_mol": {"ωB97M-V": 293.8, "PBE0-D3(BJ)": 286.8, "r²SCAN-D4": 279.4, "ωB97M(2)": 304.1, "CCSD(T)": 301.2}, "agreement": "The 5 values agree on its sign. They span 25 kJ/mol, or 8% of ωB97M-V's.", "its_parts_kJ_per_mol": {"ωB97M-V electronic energy": 302.2, "spin–orbit shift": -0.7, "PBE0-D3(BJ) zero-point energy": -8.4, "heating to 298 K": 0.8}, "PBE0-D3(BJ)_entropy_at_298_K_J_per_mol_K": 197, "ωB97M-V_Gibbs_energy_at_1_bar_kJ_per_mol": {"298 K": 235, "500 K": 193, "700 K": 151}, "D3(BJ)_dispersion's_part_of_PBE0's_value_kJ_per_mol": 18.9}, "the_broken_bond_in_PBE0-D3(BJ)": {"ligand": "OSiMe3", "distances_Å": {"Se–O": 1.777}, "bond_order": 0.88, "relaxed_force_constant_N_per_m": 356, "ligand's_intrinsic_charge_e": -0.34, "ligand's_Bader_charge_e": -0.49, "electronic_energy_to_part_the_unrelaxed_fragments_kJ_per_mol": 296, "their_relaxation_afterwards_kJ_per_mol": {"the rest": 0, "the ligand": -1}}, "ceilings_on_the_rate": {"method": "A rough ceiling, as no path was searched: the equilibrium constant, times the rate at which the two products would rejoin if every collision of hard spheres 5 Å across did so, and at most kT/h. A barrier to rejoining, a change of spin or the need to line up makes the real rate lower, perhaps by powers of ten. It's the forward rate alone, in the high-pressure limit, so a small molecule at a reactor's pressure can be far slower, and a surface far faster. The rates aren't checked against measurements, and an error of 10 kJ/mol changes one 8-fold at 300 °C. The methods share their entropies, whose error can be tenfold too, and isn't in the spread.", "200 °C": {"log10_of_the_rate_per_s": {"ωB97M-V": -12.2, "PBE0-D3(BJ)": -11.4, "r²SCAN-D4": -10.6, "ωB97M(2)": -13.3, "CCSD(T)": -13.0}, "spread_across_methods_in_powers_of_ten": 2.7, "in_ωB97M-V": {"set_by": "the products' parting", "ΔH_kJ_per_mol": 292, "log10_of_the_prefactor_of_exp(−ΔH/RT)_per_s": 20.0}}, "300 °C": {"log10_of_the_rate_per_s": {"ωB97M-V": -6.5, "PBE0-D3(BJ)": -5.9, "r²SCAN-D4": -5.2, "ωB97M(2)": -7.5, "CCSD(T)": -7.2}, "spread_across_methods_in_powers_of_ten": 2.3, "in_ωB97M-V": {"set_by": "the products' parting", "ΔH_kJ_per_mol": 291, "log10_of_the_prefactor_of_exp(−ΔH/RT)_per_s": 20.0}}, "400 °C": {"log10_of_the_rate_per_s": {"ωB97M-V": -2.5, "PBE0-D3(BJ)": -2.0, "r²SCAN-D4": -1.4, "ωB97M(2)": -3.3, "CCSD(T)": -3.1}, "spread_across_methods_in_powers_of_ten": 1.9, "in_ωB97M-V": {"set_by": "the products' parting", "ΔH_kJ_per_mol": 289, "log10_of_the_prefactor_of_exp(−ΔH/RT)_per_s": 19.9}}}, "species": [{"species": "Se(OSiMe3)2", "name": "bis(trimethylsiloxo)selenium", "formula": "C6H18O2SeSi2", "spin": "singlet", "starts_relaxed": {"by the learned potential": 32, "by DFT, until clearly higher": 1}, "in_PBE0-D3(BJ)": {"bonds_to_the_centre": [{"ligand": "OSiMe3", "count": 2, "distances_Å": {"Se–O": 1.777}, "bond_order": 0.88, "relaxed_force_constant_N_per_m": 356, "ligand's_intrinsic_charge_e": -0.34}], "angles_degrees": {"O–Se–O": [101]}, "centre's_charge_e": {"intrinsic": 0.68, "Bader": 0.98}, "dipole_moment_D": 0.58, "highest_filled_level_eV": -5.97, "orbital_gap_eV": 5.27, "zero_point_energy_kJ_per_mol": 605.7, "entropy_at_298_K_J_per_mol_K": 585, "strongest_harmonic_infrared_bands_[cm⁻¹,km/mol]": [[767, 80], [818, 312], [863, 904], [918, 213], [1274, 235]], "atoms_Å": "Se 0.000 0.000 0.000; C 1.695 -2.394 -2.164; Si 0.347 -1.237 -2.728; C 1.075 0.317 -3.455; C -0.811 -2.070 -3.924; O -0.643 -0.847 -1.424; H 1.276 -3.304 -1.729; H 2.330 -2.685 -3.005; H 2.330 -1.919 -1.414; H 1.670 0.853 -2.714; H 1.717 0.080 -4.306; H 0.288 0.991 -3.800; H -1.621 -1.397 -4.212; H -1.256 -2.963 -3.481; H -0.282 -2.370 -4.832; C -0.815 4.228 -1.342; Si -1.380 2.609 -0.617; C -2.665 1.793 -1.691; C -2.016 2.824 1.122; O 0.020 1.675 -0.593; H -0.041 4.685 -0.722; H -0.404 4.081 -2.343; H -1.648 4.931 -1.418; H -3.580 2.391 -1.719; H -2.303 1.679 -2.715; H -2.916 0.799 -1.315; H -2.283 1.861 1.563; H -2.908 3.455 1.131; H -1.264 3.295 1.760"}}, {"species": "Se(OSiMe3)", "name": "(trimethylsiloxo)selenium", "formula": "C3H9OSeSi", "spin": "doublet", "⟨S²⟩_in_ωB97M-V": 0.753, "starts_relaxed": {"by the learned potential": 24, "by DFT, until clearly higher": 1}, "in_PBE0-D3(BJ)": {"bonds_to_the_centre": [{"ligand": "OSiMe3", "count": 1, "distances_Å": {"Se–O": 1.764}, "bond_order": 1.09, "relaxed_force_constant_N_per_m": 415, "ligand's_intrinsic_charge_e": -0.26}], "centre's_charge_e": {"intrinsic": 0.26, "Bader": 0.43}, "centre's_intrinsic_spin_population": 0.85, "dipole_moment_D": 1.78, "highest_filled_level_eV": -6.17, "orbital_gap_eV": 2.64, "zero_point_energy_kJ_per_mol": 301.9, "entropy_at_298_K_J_per_mol_K": 415, "strongest_harmonic_infrared_bands_[cm⁻¹,km/mol]": [[765, 44], [863, 188], [884, 464], [1275, 124], [3134, 30]], "atoms_Å": "Se 0.000 0.000 0.000; C 0.698 3.412 -0.985; Si 0.730 1.967 -2.160; C -0.905 1.765 -3.026; C 2.142 2.087 -3.365; O 1.071 0.555 -1.288; H 0.517 4.343 -1.527; H 1.648 3.508 -0.457; H -0.095 3.293 -0.245; H -0.892 0.899 -3.691; H -1.714 1.631 -2.305; H -1.133 2.648 -3.628; H 2.175 1.210 -4.015; H 2.036 2.972 -3.996; H 3.097 2.157 -2.841"}}, {"species": "OSiMe3", "name": "trimethylsiloxyl radical", "formula": "C3H9OSi", "smiles": "C[Si](C)(C)[O]", "spin": "doublet", "⟨S²⟩_in_ωB97M-V": 0.754}], "run_times": ["search over shapes, conformers and spins, with the learned potential OrbMol-v2, 3 runs (14 to 29 atoms): 21 to 140 s each on 4 vCPUs (AMD EPYC, Intel Xeon).", "PBE0-D3(BJ) relaxations and vibrations, in the DFT code (29 atoms): 245 s on 16 vCPUs (AMD EPYC).", "single points in four functionals, with PBE0's charges and bond orders, in the DFT code (29 atoms): 114 s on 16 vCPUs (AMD EPYC).", "PBE0-D3(BJ) relaxations and vibrations, in the DFT code (15 atoms): 191 s on 8 vCPUs (AMD EPYC).", "single points in four functionals, with PBE0's charges and bond orders, in the DFT code (15 atoms): 151 s on 8 vCPUs (AMD EPYC).", "PBE0-D3(BJ) relaxations and vibrations, in the DFT code (14 atoms): 65 s on 4 vCPUs (AMD EPYC).", "single points in four functionals, with PBE0's charges and bond orders, in the DFT code (14 atoms): 90 s on 4 vCPUs (AMD EPYC).", "CCSD(T) in a triple-zeta basis, and MP2 in a quadruple-zeta one, in the DFT code (29 atoms): 40 s on one H200.", "CCSD(T) in a triple-zeta basis, and MP2 in a quadruple-zeta one, in the DFT code, 2 runs (14 to 15 atoms): 172 to 1,556 s each on 16 vCPUs (AMD EPYC, Intel Xeon).", "PBE0-D3(BJ) single points of the two unrelaxed fragments, in the DFT code (15 atoms): 21 s on 8 vCPUs (AMD EPYC)."]}